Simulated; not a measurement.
{"material": "Cmcm VB(010) on P-62m Pd₂Si(10-10)", "family": "joints between two conductors", "design": {"substrate": "Pd2Si", "film": "VB", "fit": 1}, "method": "One abrupt interface between two stoichiometric slabs in vacuum, at 0 K, with the film strained to the substrate. Indices are on the axes of each space group's standard setting. Each crystal was relaxed beforehand in r²SCAN+rVV10 in VASP. The learned potential PET-MAD ranked its faces and endings, and with D3 chose the arrangement, and but for magnetic metals and some other magnets set the film's thinning and inner displacements and each slab's far face, which DFT holds as they are. r²SCAN+rVV10 in our DFT code (PAW, 480 eV, dipole correction) relaxed up to 6 Å on each side of the interface, and the same atoms of each slab alone, for up to three pairs of endings. The values are those of the pair with the highest work of separation less the cost of its two cuts, which is the potential's less what the bare slabs gain in DFT.", "check_against_measurements": {"summary": "The works were compared with published values for 30 pairs. The 6 pairs of solid elements, whose values rest on estimated surface energies, were 0.27 J/m² off (root mean square), but the 24 of a metal on a carbide, nitride or boride, mostly measured as liquid drops and then raised by 28% (the median by which the solid metals' calculated surface energies exceed their liquids' measured surface tensions), were 1.3 J/m² too high on average, and their differences hardly beat predicting none (1.15 against 1.26 J/m²). The work functions of 41 faces, nearly all of elements, were 0.31 eV off, and 0.11 eV too low on average. Works between other compounds, and the distance, are unchecked. About a fifth of the library was added after this comparison: most of its magnets, ordered alloys and semimetals, every crystal of over 24 atoms, and those with Pr, Nd or a noble gas.", "properties": {"work of separation": {"bar": "missed, with an error in a change of 1.18 J/m², against a bar of 0.45 and 1.44 for predicting no change", "least_change_taken_as_resolved": "1.45 J/m²"}, "contact potential": {"bar": "missed, with an error in a change of 0.41 eV, against a bar of 0.30 and 0.82 for predicting no change", "least_change_taken_as_resolved": "0.45 eV"}}}, "warnings": ["Nothing tests how far the two crystals would react in time, or whether this interface could be grown. Other faces, endings or oxygen contents can give very different values."], "caution": "Some of these results are doubtful; see the notes after them.", "substrate": {"formula": "Pd2Si", "space_group": "P-62m", "lattice_lengths_A": [6.466, 6.466, 3.492], "face": "(10-10)", "cells_in_the_ending": 1, "outer_planes_before_relaxing": "Pd, Si at 0.4 Å, Pd at 0.7 Å, Pd at 1.9 Å", "on_the_relaxed_bare_face": "each element's outermost atom lies at a depth of 0.0 Å for Pd and 0.3 Å for Si", "bare_work_function_eV": 4.79}, "film": {"formula": "VB", "space_group": "Cmcm", "lattice_lengths_A": [3.031, 7.999, 2.955], "face": "(010)", "cells_in_the_ending": 1, "outer_planes_before_relaxing": "V, B at 0.7 Å, B at 1.7 Å, V at 2.4 Å", "on_the_relaxed_bare_face": "each element's outermost atom lies at a depth of 0.0 Å for V and 0.6 Å for B", "note": "The lattice lengths are the unstrained crystal's, and the bare levels the strained film's.", "bare_work_function_eV": 3.92}, "fit": "5 cells of VB(010) on 2 of Pd₂Si(10-10), with [10-2] along [1-210], in 45.2 Å² and 114 atoms; the film is strained by +3.7% and −2.8% in the plane and +0.0% along its normal", "values": {"work_of_separation_J_per_m2": 4.27, "shortest_distance_across_A": 2.14, "contact_potential_eV": -0.87}, "standard_errors": {"work_of_separation_J_per_m2": 0.06, "contact_potential_eV": 0.05, "shortest_distance_across_A": 0.05}, "definitions": {"work_of_separation_J_per_m2": "The energy to part the interface into two relaxed slabs, with the film still strained.", "shortest_distance_across_A": "The shortest distance between an atom of the substrate and one of the film.", "contact_potential_eV": "The film's work function less the substrate's, on the bare faces that join.", "standard_errors": "Rough allowances for tied endings, a field in a slab, charge in r²SCAN's bands or a semimetal's gap on the k-mesh. They aren't statistical, and leave out the method's own error."}, "search": ["the learned potential PET-MAD, with D3's dispersion, relaxed 48 placings of 6 pairs of endings, and has a work of separation of 4.45 J/m² for this one", "Pd₂Si ends, before relaxing and in one cell of its face, in Pd, Si at 0.4 Å, Pd at 0.7 Å, Pd at 1.9 Å", "VB ends, before relaxing and in one cell of its face, in V, B at 0.7 Å, B at 1.7 Å, V at 2.4 Å"], "other_endings": ["in the same DFT with Pd₂Si ending in Pd, Si at 0.3 Å, Pd at 0.7 Å, Pd₂Si at 2.2 Å, which ranks 0.01 J/m² behind: contact potential −0.83 eV and work of separation 4.15 J/m², with a bare work function of 4.76 eV for Pd₂Si and B–Si nearest across (its joined cell's furthest atom, of Si, moved 0.70 Å)", "in the same DFT with Pd₂Si ending in Pd₂Si, Pd at 1.5 Å, Si at 1.9 Å, Pd at 2.2 Å, which ranks 0.10 J/m² behind: contact potential −0.78 eV and work of separation 4.19 J/m², with a bare work function of 4.70 eV for Pd₂Si and B–Si nearest across (its joined cell's furthest atom, of Si, moved 1.06 Å)", "another pair of endings ties with the first, in this ranking or in the potential's alone, so its values could have come first"], "bonding": "shortest distance across 2.14 Å (B–Si, the film's atom first); contacts within 1.17 times their covalent radii and 0.7 Å of both atoms' shortest: B–Si 4.4 per nm² at 2.14–2.22 Å, B–Pd 6.6 per nm² at 2.37–2.39 Å, V–Si 17.7 per nm² at 2.41–2.78 Å, V–Pd 28.8 per nm² at 2.50–3.07 Å", "structure": {"cell_A": [[0.0, 6.466, 0.0], [-6.983, 0.0, 0.0], [0.0, 0.0, 40.32]], "symbols": "Pd Pd Si Pd Si Pd Pd Si Pd Pd Pd Si Pd Si Pd Pd Si Pd Pd Pd Si Pd Si Pd Pd Si Pd Pd Pd Si Pd Si Pd Pd Si Pd Pd Pd Si Pd Si Pd Pd Si Pd Pd Pd Si Pd Si Pd Pd Si Pd V B B V V B B V V B B V V B B V V B B V V B B V V B B V V B B V V B B V V B B V V B B V V B B V V B B V V B B V V B B V", "substrate_atoms": 54, "positions_from_the_learned_potential_A": [[-3.49, 5.9, 7.0], [-1.75, 1.71, 6.68], [-3.49, 3.35, 6.74], [-1.75, 4.13, 8.18], [-1.74, 0.09, 8.51], [-3.49, 2.02, 8.93], [-3.49, 5.16, 10.11], [-1.74, 3.24, 10.43], [-1.75, 0.84, 10.78], [-3.49, 2.54, 12.27], [-1.75, 4.75, 12.27], [-3.49, 0.0, 12.27], [-1.75, 0.86, 13.75], [-1.75, 3.23, 14.14], [-3.49, 5.19, 14.47], [-3.49, 1.96, 15.67], [-1.75, 6.47, 16.0], [-1.75, 4.09, 16.39], [-3.45, 5.75, 17.84], [-1.76, 1.6, 17.75], [-3.46, 3.31, 17.96], [-1.27, 4.25, 20.08], [-1.74, 0.03, 19.49], [-3.12, 2.14, 20.06], [-3.62, 5.68, 20.7], [-0.5, 2.74, 22.02], [-1.59, 0.37, 21.81], [-6.98, 5.9, 7.0], [-5.24, 1.71, 6.68], [-6.98, 3.35, 6.74], [-5.24, 4.13, 8.18], [-5.24, 0.09, 8.51], [-0.0, 2.02, 8.93], [-6.98, 5.16, 10.11], [-5.23, 3.24, 10.43], [-5.24, 0.84, 10.78], [0.0, 2.54, 12.27], [-5.24, 4.75, 12.27], [0.0, 0.0, 12.27], [-5.24, 0.86, 13.75], [-5.24, 3.23, 14.14], [0.0, 5.19, 14.47], [0.0, 1.96, 15.67], [-5.24, 6.47, 16.0], [-5.24, 4.09, 16.39], [-0.03, 5.75, 17.85], [-5.18, 1.53, 17.88], [-0.02, 3.26, 17.91], [-5.3, 3.96, 19.41], [-5.53, 6.43, 19.7], [-0.07, 1.77, 19.91], [-6.19, 5.23, 21.79], [-3.52, 3.74, 21.94], [-5.0, 1.43, 21.78], [-6.17, 2.05, 33.64], [-6.87, 3.99, 33.08], [-0.58, 2.69, 32.08], [-1.28, 4.63, 31.4], [-0.58, 2.69, 29.76], [-5.47, 3.34, 29.09], [-6.17, 2.05, 28.09], [-6.87, 3.99, 27.43], [-6.17, 2.04, 25.79], [-6.89, 4.0, 25.11], [-0.6, 2.7, 24.16], [-1.32, 4.63, 23.4], [-1.98, 3.34, 33.64], [-2.68, 5.28, 33.08], [-3.38, 3.99, 32.08], [-4.07, 5.92, 31.4], [-3.38, 3.99, 29.76], [-1.28, 4.63, 29.09], [-1.98, 3.34, 28.09], [-2.68, 5.28, 27.42], [-1.99, 3.35, 25.77], [-2.68, 5.28, 25.08], [-3.38, 3.98, 24.12], [-4.05, 5.93, 23.4], [-4.77, 4.63, 33.64], [-5.47, 0.11, 33.08], [-6.17, 5.28, 32.08], [-6.87, 0.75, 31.4], [-6.17, 5.28, 29.76], [-4.08, 5.93, 29.09], [-4.77, 4.63, 28.09], [-5.47, 0.11, 27.43], [-4.77, 4.63, 25.78], [-5.45, 0.09, 25.12], [-6.17, 5.28, 24.15], [-6.83, 0.77, 23.54], [-0.58, 5.93, 33.64], [-1.28, 1.4, 33.08], [-1.98, 0.11, 32.08], [-2.68, 2.05, 31.4], [-1.98, 0.11, 29.76], [-6.87, 0.75, 29.09], [-0.58, 5.92, 28.09], [-1.28, 1.4, 27.43], [-0.58, 5.93, 25.78], [-1.28, 1.4, 25.11], [-1.97, 0.11, 24.15], [-2.7, 2.03, 23.46], [-3.38, 0.75, 33.64], [-4.07, 2.69, 33.08], [-4.77, 1.4, 32.08], [-5.47, 3.34, 31.4], [-4.77, 1.4, 29.76], [-2.68, 2.05, 29.09], [-3.38, 0.75, 28.09], [-4.07, 2.69, 27.43], [-3.37, 0.74, 25.78], [-4.06, 2.68, 25.11], [-4.76, 1.39, 24.16], [-5.48, 3.33, 23.53]], "relaxed_positions_A": [[-3.49, 5.9, 7.0], [-1.75, 1.71, 6.68], [-3.49, 3.35, 6.74], [-1.75, 4.13, 8.18], [-1.74, 0.09, 8.51], [-3.49, 2.02, 8.93], [-3.49, 5.16, 10.11], [-1.74, 3.24, 10.43], [-1.75, 0.84, 10.78], [-3.49, 2.54, 12.27], [-1.75, 4.75, 12.27], [-3.49, 0.0, 12.27], [-1.75, 0.86, 13.75], [-1.75, 3.23, 14.14], [-3.49, 5.19, 14.47], [-3.49, 1.96, 15.67], [-1.75, 6.47, 16.0], [-1.75, 4.09, 16.39], [-3.45, 5.73, 17.86], [-1.76, 1.58, 17.77], [-3.47, 3.28, 17.94], [-1.29, 4.21, 20.11], [-1.75, 0.0, 19.52], [-3.17, 2.1, 20.05], [-3.62, 5.64, 20.77], [-0.47, 2.73, 22.06], [-1.61, 0.38, 21.85], [-6.98, 5.9, 7.0], [-5.24, 1.71, 6.68], [-6.98, 3.35, 6.74], [-5.24, 4.13, 8.18], [-5.24, 0.09, 8.51], [-0.0, 2.02, 8.93], [-6.98, 5.16, 10.11], [-5.23, 3.24, 10.43], [-5.24, 0.84, 10.78], [0.0, 2.54, 12.27], [-5.24, 4.75, 12.27], [0.0, 0.0, 12.27], [-5.24, 0.86, 13.75], [-5.24, 3.23, 14.14], [0.0, 5.19, 14.47], [0.0, 1.96, 15.67], [-5.24, 6.47, 16.0], [-5.24, 4.09, 16.39], [-0.04, 5.74, 17.87], [-5.19, 1.53, 17.87], [-0.04, 3.25, 17.93], [-5.31, 3.97, 19.41], [-5.47, 6.42, 19.66], [-0.06, 1.71, 19.95], [-6.21, 5.29, 21.81], [-3.48, 3.69, 21.96], [-4.97, 1.42, 21.85], [-6.16, 2.04, 33.71], [-6.85, 3.98, 33.14], [-0.57, 2.69, 32.14], [-1.27, 4.62, 31.46], [-0.57, 2.69, 29.82], [-5.46, 3.33, 29.16], [-6.16, 2.04, 28.16], [-6.86, 3.98, 27.48], [-6.15, 2.04, 25.84], [-6.87, 3.99, 25.16], [-0.58, 2.69, 24.2], [-1.32, 4.61, 23.44], [-1.97, 3.33, 33.71], [-2.66, 5.27, 33.14], [-3.36, 3.98, 32.14], [-4.06, 5.92, 31.46], [-3.36, 3.98, 29.82], [-1.27, 4.62, 29.16], [-1.97, 3.33, 28.16], [-2.67, 5.27, 27.48], [-1.98, 3.34, 25.82], [-2.67, 5.26, 25.14], [-3.37, 3.97, 24.16], [-4.06, 5.91, 23.45], [-4.76, 4.62, 33.71], [-5.46, 0.1, 33.14], [-6.16, 5.27, 32.14], [-6.85, 0.74, 31.46], [-6.16, 5.27, 29.82], [-4.06, 5.92, 29.16], [-4.76, 4.62, 28.16], [-5.46, 0.1, 27.49], [-4.75, 4.62, 25.83], [-5.44, 0.09, 25.18], [-6.16, 5.28, 24.2], [-6.82, 0.75, 23.58], [-0.57, 5.92, 33.71], [-1.27, 1.39, 33.14], [-1.97, 0.1, 32.14], [-2.66, 2.04, 31.46], [-1.97, 0.1, 29.82], [-6.86, 0.75, 29.16], [-0.57, 5.92, 28.16], [-1.27, 1.39, 27.48], [-0.57, 5.92, 25.84], [-1.27, 1.39, 25.17], [-1.96, 0.09, 24.2], [-2.67, 2.03, 23.5], [-3.36, 0.75, 33.71], [-4.06, 2.68, 33.14], [-4.76, 1.39, 32.14], [-5.46, 3.33, 31.46], [-4.76, 1.39, 29.82], [-2.67, 2.04, 29.16], [-3.36, 0.74, 28.16], [-4.06, 2.69, 27.49], [-3.36, 0.74, 25.83], [-4.06, 2.68, 25.16], [-4.74, 1.38, 24.2], [-5.46, 3.34, 23.54]], "largest_force_eV_per_A": 0.028}, "notes_on_the_results": {"warnings": ["The joined cell has rearranged, moving an atom of Si in Pd₂Si by 1.8 Å, and another search could end elsewhere.", "Alone, the slab of Pd₂Si has rearranged, moving an atom of Si by 1.8 Å. Its bare levels are that slab's, and the work is measured against it."]}, "run_times": ["structure search with the learned potential PET-MAD and D3 (114 atoms): 168 s on 16 vCPUs (Intel Xeon).", "r²SCAN+rVV10 relaxation of a slab in our DFT code, 7 runs (54 to 114 atoms): 58 to 988 s each on 16 vCPUs (AMD EPYC, Intel Xeon).", "r²SCAN+rVV10 single point of a slab in our DFT code, 7 runs (54 to 114 atoms): 46 to 652 s each on 16 vCPUs (AMD EPYC, Intel Xeon)."]}